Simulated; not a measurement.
{"material": "amorphous SiO₂/largely crystalline HfO₂ with an oxide layer of 75% Lu and 25% Gd", "family": "dipole layers between amorphous silica and largely crystalline hafnia", "design": {"dopant": "Lu", "codopant": "Gd", "share": 25}, "added_cations_1e14_per_cm2": {"Gd": 1.81, "Lu": 5.44}, "method": "Learned potentials made this structure. NEP89 quenched the two films, and PET-MAD relaxed them, and then, with every mass set to 25 u, melted the middle of the stack at 5000 K, held it at 3200 K for 4.5 ps, cooled it to 1400 K in 9 ps and then to 100 K, and relaxed it. r²SCAN in VASP at 420 eV (PAW, Γ point, dipole correction) then relaxed it for up to 12 steps, towards 0.12 eV/Å. Atoms tagged 0 stayed where the potentials put them, and those tagged 2 moved as one body. A threshold shift is the vacuum step of a blank, which is the same stack with a layer of HfO₂, less this stack's. The learned potential is poor for open 4f shells, so it melted Y in place of Gd, and only the DFT relaxation tells the two apart. There Gd is trivalent, with its 4f electrons held in the core, so their levels are left out of the gap. Our DFT code has no PAW file of Eu, Gd or Yb with 4f in the core, so VASP calculated these cells. The undoped ones are our DFT code's.", "check_against_measurements": "This method missed its check: for six elements, differences between mean shifts were 0.32 V off, where 0.25 was allowed and predicting no change gives 0.44. That supports a large change's direction, and not its size. The other quantities are unchecked. Measured with Gd alone, in other stacks: about −0.35 V from a cap of unknown dose, though +0.11 V without the gate's silicon overlayer (Caraveo-Frescas et al., Applied Physics Letters, 2012). No measured shift was compared for Lu.", "limits": "There is no silicon channel, gate metal or fixed charge, and the layer was put at the interface by hand. The potentials have no explicit long-range electrostatics. PET-MAD's energies favour large dipoles more than r²SCAN's do, so it probably exaggerates differences between layers. The slab's free faces can set its gap. The melt's height is fixed by an assumed volume for each oxide, which the added thickness mostly repeats.", "note": "This is one small glass. Its step scatters from glass to glass by 0.6 to 1.2 V, depending on the layer, so only the mean of many is a prediction. A state's shares are of its weight inside VASP's PAW spheres, and another division would give other shares.", "zero_of_the_shifts": "The blank only adds HfO₂ to HfO₂, which should shift nothing, yet its vacuum step lies 0.26 ± 0.05 V from that of the stack with no layer, for an unknown cause. So the zero of these shifts is unsure by about that much, and those from the blank were mostly more negative than the measured ones.", "threshold_shift_of_all_cells_V": {"mean": -0.373, "standard_error": 0.072, "cells": 128, "mean_from_the_stack_with_no_layer": -0.108}, "r2SCAN": {"vacuum_step_hafnia_less_silica_eV": -1.458, "slab_gap_eV": 4.075, "highest_filled_state_shares": {"O": 0.9, "Si": 0.01, "Hf": 0.0, "Lu": 0.09, "Gd": 0.0}, "lowest_empty_state_shares": {"O": 0.12, "Si": 0.0, "Hf": 0.88, "Lu": 0.0, "Gd": 0.0}, "threshold_shift_V": -0.135, "largest_force_left_eV_per_angstrom": 0.283, "dopants": {"Gd": {"effective_coordination_number": 5.48, "oxygen_bond_angstrom": 2.312, "share_of_its_oxygens_on_Si": 0.5, "share_of_its_oxygens_on_Hf": 0.4}, "Lu": {"effective_coordination_number": 5.24, "oxygen_bond_angstrom": 2.184, "share_of_its_oxygens_on_Si": 0.58, "share_of_its_oxygens_on_Hf": 0.58}}, "Si_O_Si_bridges": 39, "oxygens_on_one_Si": 18, "O_O_bonds": 0}, "structure_from_the_learned_potentials": {"cell_angstrom": [10.5, 10.5, 29.0], "elements": "O O O Si O O Si O O Si Si Si O O Si Si O Si O Si O Si Si Si O O Si O Si O O O Si Si O O Si O O Si O O Si O O O O O O O O O O Si O Si Si O O Si O O O O O O O O Si O O O O O O O Hf Hf Hf Hf Hf Hf O Hf O Hf O O O O Hf O Hf O O O Hf O O Hf O O O O O O Hf Hf O O O O Hf Hf O O O O O O O O O O Hf O O O O O Hf Hf Hf Hf O Hf O Hf O O O O O Hf Lu O Lu Lu O O Gd O O O O Lu Gd O O Lu O O O Lu", "tags": "10010000100000111011110111110010001010000100001011110011000110000111010121122221211111121222112222112211111121212121211121222121221122221212122111111111111111111111", "positions_angstrom": [[8.441, 10.113, 15.069], [1.394, 6.51, 7.392], [8.62, 4.161, 5.135], [3.129, 5.467, 10.835], [8.257, 10.079, 8.674], [5.277, 7.773, 5.606], [3.845, 8.242, 6.174], [9.301, 0.424, 6.573], [2.006, 6.203, 11.769], [4.896, 7.31, 8.885], [1.675, 0.043, 8.76], [8.517, 4.153, 8.263], [9.757, 8.275, 7.306], [2.667, 0.768, 7.723], [7.213, 9.331, 9.861], [7.012, 1.747, 10.94], [2.302, 2.12, 11.906], [6.628, 7.547, 6.46], [4.162, 6.349, 9.877], [0.739, 3.147, 16.359], [4.064, 1.979, 9.883], [4.098, 4.867, 13.538], [4.367, 3.67, 6.177], [3.639, 0.107, 13.534], [9.905, 10.206, 20.164], [0.11, 3.766, 12.177], [9.344, 2.838, 12.632], [2.653, 4.214, 13.833], [2.022, 5.938, 6.009], [6.277, 7.185, 8.027], [3.975, 0.122, 11.953], [3.202, 4.806, 6.043], [3.911, 0.792, 6.713], [8.727, 9.536, 7.224], [6.53, 2.467, 9.547], [3.847, 7.892, 7.778], [9.642, 7.721, 11.112], [3.892, 2.138, 5.755], [4.679, 3.568, 7.767], [0.535, 7.675, 8.113], [0.061, 2.708, 6.303], [8.506, 2.194, 11.404], [7.195, 4.681, 5.805], [7.486, 8.92, 6.392], [1.434, 8.998, 8.356], [0.747, 5.16, 5.293], [2.733, 5.799, 16.865], [3.81, 9.864, 5.932], [0.032, 7.229, 9.656], [6.968, 0.129, 10.829], [4.471, 9.509, 14.296], [9.88, 2.46, 16.893], [7.202, 4.192, 7.343], [10.064, 4.243, 5.954], [8.326, 3.577, 13.657], [5.532, 2.25, 13.644], [5.148, 2.332, 8.695], [7.341, 6.294, 5.744], [0.371, 0.977, 8.559], [3.182, 1.165, 10.961], [2.192, 0.112, 10.244], [2.702, 7.331, 5.42], [9.688, 4.899, 7.406], [8.979, 2.593, 8.379], [5.714, 4.137, 5.327], [2.236, 4.538, 9.892], [4.277, 4.975, 11.936], [8.661, 4.776, 9.704], [9.943, 1.676, 7.428], [5.694, 8.648, 9.716], [5.21, 1.019, 7.709], [0.47, 3.902, 14.959], [9.952, 0.91, 23.865], [6.378, 0.349, 20.13], [2.635, 2.469, 19.319], [1.202, 3.303, 21.849], [2.955, 4.72, 22.331], [1.202, 2.057, 23.437], [8.208, 7.302, 23.44], [3.105, 4.354, 18.442], [6.454, 4.721, 22.33], [8.249, 1.275, 19.834], [8.049, 8.323, 18.858], [8.372, 6.574, 19.858], [5.09, 8.331, 19.19], [1.64, 2.34, 13.743], [7.607, 2.938, 18.977], [8.214, 8.551, 21.858], [8.184, 0.24, 18.074], [1.204, 5.83, 22.05], [9.955, 9.966, 22.343], [1.206, 8.552, 21.857], [1.24, 1.112, 19.906], [0.072, 7.488, 18.327], [9.958, 8.598, 23.82], [2.954, 8.6, 23.813], [8.203, 2.055, 23.435], [2.952, 3.353, 23.806], [9.839, 5.27, 20.249], [6.514, 4.358, 17.779], [9.953, 3.351, 23.811], [4.703, 0.582, 22.047], [2.086, 0.192, 14.076], [6.169, 5.818, 16.324], [6.496, 5.791, 20.269], [10.115, 1.722, 13.589], [4.72, 6.67, 20.065], [4.475, 6.9, 16.372], [4.705, 5.834, 22.042], [0.345, 6.853, 14.966], [6.451, 3.351, 23.801], [5.861, 8.564, 16.537], [2.952, 9.968, 22.339], [6.315, 9.518, 18.25], [2.958, 6.157, 23.859], [4.738, 5.796, 18.244], [8.206, 0.578, 22.051], [2.882, 8.346, 16.562], [3.017, 0.105, 20.274], [10.057, 2.243, 19.877], [2.953, 0.912, 23.862], [1.862, 2.042, 15.922], [1.201, 0.58, 22.052], [4.701, 3.308, 21.847], [6.453, 9.969, 22.339], [4.85, 3.231, 18.453], [6.455, 6.158, 23.858], [3.079, 5.336, 20.148], [8.209, 3.303, 21.849], [8.206, 5.831, 22.047], [9.834, 9.371, 18.222], [4.479, 1.38, 19.597], [4.702, 2.058, 23.431], [4.706, 7.304, 23.437], [9.954, 6.156, 23.863], [9.955, 4.718, 22.335], [8.179, 5.482, 18.232], [1.205, 7.303, 23.441], [1.044, 0.135, 18.201], [6.456, 8.6, 23.811], [0.286, 9.152, 16.279], [4.704, 8.556, 21.855], [6.451, 0.911, 23.859], [1.217, 7.214, 16.706], [6.56, 9.276, 14.654], [7.325, 3.576, 16.2], [9.622, 3.897, 18.651], [2.117, 10.353, 16.335], [4.008, 1.709, 13.955], [9.738, 6.278, 11.889], [7.225, 5.293, 14.576], [6.464, 1.269, 14.489], [5.379, 3.877, 14.014], [10.165, 8.78, 12.19], [4.784, 0.387, 17.986], [9.642, 8.586, 14.241], [8.442, 1.808, 15.318], [1.134, 4.057, 17.674], [4.364, 6.209, 14.429], [0.813, 5.523, 13.382], [7.75, 7.494, 14.233], [8.19, 8.204, 10.534], [5.957, 2.22, 12.088], [0.179, 5.023, 10.329]]}, "structure_after_r2SCAN": {"cell_angstrom": [10.5, 10.5, 29.0], "elements": "O O O Si O O Si O O Si Si Si O O Si Si O Si O Si O Si Si Si O O Si O Si O O O Si Si O O Si O O Si O O Si O O O O O O O O O O Si O Si Si O O Si O O O O O O O O Si O O O O O O O Hf Hf Hf Hf Hf Hf O Hf O Hf O O O O Hf O Hf O O O Hf O O Hf O O O O O O Hf Hf O O O O Hf Hf O O O O O O O O O O Hf O O O O O Hf Hf Hf Hf O Hf O Hf O O O O O Hf Lu O Lu Lu O O Gd O O O O Lu Gd O O Lu O O O Lu", "tags": "10010000100000111011110111110010001010000100001011110011000110000111010121122221211111121222112222112211111121212121211121222121221122221212122111111111111111111111", "positions_angstrom": [[8.623, 10.311, 15.171], [1.394, 6.51, 7.392], [8.62, 4.161, 5.135], [3.109, 5.396, 10.696], [8.257, 10.079, 8.674], [5.277, 7.773, 5.606], [3.845, 8.242, 6.174], [9.301, 0.424, 6.573], [2.023, 6.181, 11.636], [4.896, 7.31, 8.885], [1.675, 0.043, 8.76], [8.517, 4.153, 8.263], [9.757, 8.275, 7.306], [2.667, 0.768, 7.723], [7.213, 9.339, 9.856], [7.086, 1.762, 10.883], [2.34, 2.185, 11.852], [6.628, 7.547, 6.46], [4.166, 6.304, 9.818], [0.856, 3.528, 16.202], [4.067, 2.014, 9.865], [4.134, 4.95, 13.358], [4.367, 3.67, 6.177], [3.745, 0.198, 13.479], [9.949, 10.87, 19.739], [0.179, 3.832, 12.082], [9.412, 2.888, 12.512], [2.69, 4.34, 13.767], [2.022, 5.938, 6.009], [6.277, 7.185, 8.027], [4.03, 0.187, 11.896], [3.202, 4.806, 6.043], [3.911, 0.792, 6.713], [8.727, 9.536, 7.224], [6.556, 2.459, 9.505], [3.847, 7.892, 7.778], [9.66, 7.775, 11.083], [3.892, 2.138, 5.755], [4.679, 3.568, 7.767], [0.535, 7.675, 8.113], [0.061, 2.708, 6.303], [8.612, 2.162, 11.3], [7.195, 4.681, 5.805], [7.486, 8.92, 6.392], [1.434, 8.998, 8.356], [0.747, 5.16, 5.293], [2.876, 6.219, 16.422], [3.81, 9.864, 5.932], [0.013, 7.239, 9.642], [6.99, 0.136, 10.837], [4.587, 9.559, 14.206], [10.069, 2.818, 16.864], [7.202, 4.192, 7.343], [10.064, 4.243, 5.954], [8.346, 3.656, 13.452], [5.646, 2.398, 13.586], [5.148, 2.332, 8.695], [7.341, 6.294, 5.744], [0.371, 0.977, 8.559], [3.187, 1.194, 10.921], [2.184, 0.127, 10.249], [2.702, 7.331, 5.42], [9.688, 4.899, 7.406], [8.979, 2.593, 8.379], [5.714, 4.137, 5.327], [2.171, 4.52, 9.746], [4.239, 4.803, 11.753], [8.661, 4.786, 9.706], [9.943, 1.676, 7.428], [5.692, 8.65, 9.721], [5.21, 1.019, 7.709], [0.414, 4.117, 14.763], [10.038, 1.713, 23.467], [6.443, 1.024, 19.701], [2.708, 3.05, 18.873], [1.289, 4.106, 21.452], [3.041, 5.523, 21.933], [1.288, 2.86, 23.039], [8.294, 8.105, 23.042], [3.227, 4.916, 18.055], [6.54, 5.524, 21.932], [8.345, 1.885, 19.432], [8.118, 8.982, 18.446], [8.52, 7.232, 19.395], [5.304, 8.959, 18.927], [1.68, 2.488, 13.64], [7.723, 3.565, 18.628], [8.3, 9.354, 21.46], [8.243, 0.89, 17.656], [1.29, 6.634, 21.652], [10.041, 10.769, 21.945], [1.292, 9.355, 21.459], [1.296, 1.733, 19.504], [0.034, 8.041, 18.096], [10.044, 9.401, 23.422], [3.04, 9.403, 23.415], [8.29, 2.858, 23.037], [3.038, 4.156, 23.408], [9.933, 5.926, 19.871], [6.625, 4.947, 17.425], [10.039, 4.154, 23.413], [4.789, 1.385, 21.649], [2.21, 0.367, 14.063], [6.214, 6.229, 15.854], [6.623, 6.396, 19.849], [10.187, 1.814, 13.526], [4.85, 7.251, 19.612], [4.555, 7.356, 15.865], [4.792, 6.638, 21.644], [0.55, 7.195, 14.794], [6.537, 4.154, 23.403], [6.019, 8.963, 16.27], [3.038, 10.771, 21.942], [6.407, 10.083, 17.842], [3.045, 6.96, 23.461], [4.858, 6.381, 17.824], [8.292, 1.381, 21.653], [3.031, 8.719, 16.517], [3.078, 0.765, 19.897], [10.132, 2.888, 19.633], [3.039, 1.715, 23.464], [2.001, 2.428, 15.8], [1.288, 1.383, 21.654], [4.787, 4.111, 21.449], [6.539, 10.772, 21.941], [4.965, 3.784, 18.072], [6.541, 6.961, 23.46], [3.18, 5.951, 19.73], [8.296, 4.106, 21.451], [8.292, 6.634, 21.649], [9.89, 9.965, 17.776], [4.551, 1.956, 19.156], [4.788, 2.861, 23.033], [4.793, 8.107, 23.039], [10.04, 6.959, 23.465], [10.041, 5.521, 21.937], [8.288, 6.088, 17.83], [1.292, 8.106, 23.044], [1.148, 0.62, 17.888], [6.542, 9.403, 23.413], [0.565, 9.53, 16.047], [4.791, 9.36, 21.457], [6.537, 1.714, 23.462], [1.325, 7.66, 16.556], [6.792, 9.573, 14.419], [7.531, 4.08, 15.942], [9.701, 4.497, 18.36], [2.471, 10.762, 16.291], [4.15, 1.788, 13.894], [9.76, 6.35, 11.9], [7.396, 5.592, 14.175], [6.597, 1.436, 14.455], [5.435, 4.021, 13.907], [10.267, 8.902, 12.042], [4.71, 0.867, 17.564], [9.888, 8.927, 14.112], [8.557, 2.116, 15.332], [1.201, 4.665, 17.357], [4.386, 6.424, 14.009], [0.87, 5.681, 13.304], [7.998, 7.857, 14.011], [8.18, 8.211, 10.544], [6.075, 2.284, 12.044], [0.181, 5.068, 10.272]]}, "run_times": ["melt and quench of 2 cells with the learned potential PET-MAD, 64 runs (164 atoms): 4,223 to 5,994 s each on 4 vCPUs (AMD EPYC).", "r²SCAN relaxation in VASP, 128 runs (164 atoms): 2,207 to 19,687 s each on 16 vCPUs (AMD EPYC, Intel Xeon).", "HSE06 single point in VASP, 4 runs (164 atoms): 1,446 to 2,193 s each on 16 vCPUs (AMD EPYC)."]}